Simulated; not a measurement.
{"formula": "LiAlB2O5", "space_group": "C2/c", "property": "spin–orbit splittings at the band edges", "method": {"name": "r²SCAN with spin–orbit coupling", "program": "dft", "known_error": "In our tests on 11 semiconductors with no atom heavier than tellurium, r²SCAN's split-off energies were typically 5% under the measured ones (in Carrier and Wei, arXiv:cond-mat/0403409), while its gaps are usually too narrow, and its spin splittings have had only one test against measurement (Sakano et al., arXiv:1205.3005)."}, "notes": ["The bands, and so the gap, were made self-consistent with spin–orbit coupling, with no atom moved.", "The crystal has an inversion, which with time reversal keeps every level twofold, so no band's spins are split.", "Coordinates of k are in the reciprocal axes of the conventional cell.", "The remaining notes are on the crystal's structure and ground state.", "The gap in r²SCAN is typically 20 to 30% too narrow, by our tests."], "values": {"r²SCAN_gap_without_the_coupling_eV": 6.04, "r²SCAN_gap_with_the_coupling_eV": 6.04, "valence_top_at": "near k = (0.5, 0, −0.17)", "conduction_bottom_at": "Γ", "valence_spin_splitting_meV": 0, "valence_spin_splitting_coefficient_α_eV_Å": 0, "conduction_spin_splitting_meV": 0, "conduction_spin_splitting_coefficient_α_eV_Å": 0}, "structure": {"cell": {"a": 9.903, "b": 10.067, "c": 9.334, "beta": 120.03}, "sites": [["Li", "4e", 0, 0.1201, 0.25], ["Li", "4e", 0, 0.6634, 0.25], ["Al", "8f", 0.1956, 0.3472, 0.1515], ["B", "8f", 0.0671, 0.1695, 0.5274], ["B", "8f", 0.2316, 0.4923, 0.9056], ["O", "8f", 0.0576, 0.2219, 0.1085], ["O", "8f", 0.1194, 0.2051, 0.686], ["O", "8f", 0.1409, 0.0707, 0.4827], ["O", "8f", 0.1569, 0.4832, 0.242], ["O", "8f", 0.1863, 0.3905, 0.9669]], "relaxed_in": "r²SCAN", "starting_structure": "a calculated one from the Materials Project"}, "ground_state": {"method": "r²SCAN", "program": "dft", "energy_above_hull_meV_per_atom": 18, "magnetic_order": "none"}, "notes_on_the_results": {"notes": ["Without the coupling, neither edge is a threefold level that lies clear of the other bands, so no split-off energy is given."]}, "run_times": {"this_property": ["r²SCAN+SOC single point with band energies (36 atoms, 32 k-points, with a search for the band edges over many further k-points): 26 s on 16 vCPUs (AMD EPYC)."]}}